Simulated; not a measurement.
{"formula": "La2Ti2O5S2", "space_group": "I4/mmm", "property": "effective masses", "method": {"name": "r²SCAN without spin–orbit coupling or phonons, as the bare bands' conductivity masses, averaged over each edge's carriers at 300 K", "program": "The DFT code and BoltzTraP2 26.3.1", "known_error": "In our tests against HSE06 with spin–orbit coupling, r²SCAN's mean masses were 8% off for the electrons of 12 semiconductors and 13% off for the holes of nine, which were mostly too light."}, "notes": ["A carrier's mass is the harmonic mean over directions.", "The distance to the next band is the least at one k-point, among the states within 0.1 eV of the edge.", "Values are capped at 50 mₑ. A heavier mass is only rough, and the interpolation's noise can make it far too light.", "Coordinates of k are in the reciprocal axes of the conventional cell.", "The remaining notes are on the crystal's structure and ground state.", "The gap in r²SCAN is typically 20 to 30% too narrow, by our tests."], "structure": {"cell": {"a": 3.895, "c": 23.469}, "sites": [["La", "4e", 0, 0, 0.3356], ["Ti", "4e", 0, 0, 0.0763], ["O", "2a", 0, 0, 0], ["O", "8g", 0, 0.5, 0.0942], ["S", "4e", 0, 0, 0.2019]], "relaxed_in": "r²SCAN", "starting_structure": "a calculated one from the Alexandria database"}, "values": {"electron_mass_mₑ": 0.94, "electron_masses_by_direction_mₑ": {"in the ab plane": 0.63, "along c": "over 50"}, "electron_density_of_states_mass_mₑ": 2.1, "effective_density_of_conduction_states_at_300_K_per_cm3": 7.6e+19, "conduction_bottom_at": "Γ", "distance_to_the_next_conduction_band_eV": 0.03, "hole_mass_mₑ": 0.75, "hole_masses_by_direction_mₑ": {"in the ab plane": 0.5, "along c": "over 50"}, "hole_density_of_states_mass_mₑ": 2.7, "effective_density_of_valence_states_at_300_K_per_cm3": 1.1e+20, "valence_top_at": "zone-boundary point k = (0, 0, 1)", "distance_to_the_next_valence_band_eV": 0.0}, "ground_state": {"method": "r²SCAN", "program": "dft", "energy_above_hull_meV_per_atom": 6, "magnetic_order": "none"}, "notes_on_the_results": {"notes": ["Electrons, whose edge lies at Γ: 0.63 mₑ in the ab plane and 28000 along c, with a harmonic mean of 0.94. Their density-of-states mass, with all bands and valleys, is 2.10 mₑ. At the edge's own wavevector, the next band lies 0.03 eV higher. Among the states within 0.1 eV of the edge, that vertical distance is no smaller.", "The valence band comes within 0.02 eV of its top at Γ too.", "Holes, whose edge lies at the zone-boundary point k = (0, 0, 1): 0.50 mₑ in the ab plane and 79 along c, with a harmonic mean of 0.75. Their band comes within 0.02 eV of that edge at Γ, where the gap counts as direct. Their density-of-states mass, with all bands and valleys, is 2.71 mₑ. Two bands meet at the edge."]}, "run_times": {"this_property": ["r²SCAN single point with band energies, 3 runs (11 atoms, 49 k-points): from 8 s (bands at 2 k-points) to 20 s (bands at 115 k-points) on 4 vCPUs (AMD EPYC), summing to 38 s.", "r²SCAN single point with band energies, 4 runs (11 atoms, 49 k-points): from 11 s (bands at 223 k-points) to 15 s (bands at 320 k-points) on 16 vCPUs (AMD EPYC), summing to 52 s.", "BoltzTraP2, band interpolation and Boltzmann transport (11 atoms, 5 bands, 608 irreducible k-points): 14 s on 4 vCPUs (AMD EPYC).", "Together these used 17 vCPU-minutes."]}}